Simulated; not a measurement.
{"formula": "BaMg2(AsO4)2", "space_group": "R-3", "property": "Seebeck coefficient against doping and temperature", "of": {"carriers": "electrons"}, "method": {"name": "Boltzmann equation at a constant relaxation time, on r²SCAN's bands with spin–orbit coupling", "program": "The DFT code and BoltzTraP2 26.3.1", "known_error": "In our only tests with gaps over 1 eV in r²SCAN, on three oxides and TiCoSb, whose gaps reach 2.2 eV, it fell short of all 14 measured coefficients, typically by a third."}, "notes": ["BoltzTraP2 interpolated the bands from 102 k-points that symmetry leaves distinct, and misses further points near the edges by about 1 meV.", "Each mass is that of one parabolic band with as many electrons and the same conductivity or Seebeck coefficient.", "The values without an axis are for grains of all orientations side by side.", "While one sign of carrier conducts, the coefficient depends on how the relaxation time changes with energy, and not on its length. The second set of values has scattering in proportion to the density of states, which in doped crystals missed measurements by more, nearly always falling short, and sometimes had the wrong sign.", "The highest power factor is sought among the dopings of 10¹⁷ to 10²¹ per cm³ that give the coefficient the carriers' own sign, and leave the Fermi level within 0.5 eV of the gap.", "Doping only moves the Fermi level in the static crystal's bands, which is crude at 10²¹ per cm³. Phonon drag and polarons are left out, and whether the crystal can be so doped or so heated isn't calculated.", "The remaining notes are on the crystal's structure and ground state.", "The gap in r²SCAN is typically 20 to 30% too narrow, by our tests."], "caution": "Some of these results are doubtful; see the notes after them.", "values": {"net_doping_per_cm3": [1e+18, 1e+19, 1e+20, 1e+21], "seebeck_coefficient_microvolt_per_K": {"300 K": [-391, -202, -63, null], "600 K": [-482, -287, -116, null], "900 K": [-536, -339, -158, null]}, "seebeck_coefficient_with_scattering_by_density_of_states_microvolt_per_K": {"300 K": [-341, -159, -38, null], "600 K": [-431, -238, -78, null], "900 K": [-483, -287, -111, null]}, "seebeck_coefficient_by_axis_microvolt_per_K": {"a": {"300 K": [-391, -202, -63, null], "600 K": [-482, -287, -117, null], "900 K": [-536, -340, -158, null]}, "c": {"300 K": [-391, -202, -63, null], "600 K": [-481, -286, -115, null], "900 K": [-534, -338, -155, null]}}, "conductivity_over_relaxation_time_1e18_per_ohm_m_s": {"300 K": [0.061, 0.61, 5.7, null], "600 K": [0.059, 0.58, 5.6, null], "900 K": [0.056, 0.56, 5.4, null]}, "conductivity_over_relaxation_time_by_axis_1e18_per_ohm_m_s": {"a": {"300 K": [0.064, 0.63, 6.0, null], "600 K": [0.062, 0.61, 5.8, null], "900 K": [0.059, 0.59, 5.7, null]}, "c": {"300 K": [0.055, 0.55, 5.1, null], "600 K": [0.053, 0.53, 5.0, null], "900 K": [0.051, 0.5, 4.8, null]}}, "fermi_level_above_the_conduction_band_bottom_eV": {"300 K": [-0.05, 0.02, 0.16, null], "600 K": [-0.16, -0.03, 0.15, null], "900 K": [-0.29, -0.11, 0.12, null]}, "conductivity_mass_in_electron_masses": {"300 K": [0.46, 0.47, 0.5, null], "600 K": [0.48, 0.48, 0.51, null], "900 K": [0.5, 0.5, 0.52, null]}, "seebeck_mass_in_electron_masses": {"300 K": [0.45, 0.45, 0.46, null], "600 K": [0.46, 0.46, 0.47, null], "900 K": [0.46, 0.46, 0.47, null]}, "highest_power_factor_over_relaxation_time_1e10_W_per_m_K2_s": {"300 K": 2.8, "600 K": 7.6, "900 K": 13}, "doping_at_that_power_factor_per_cm3": {"300 K": 3e+19, "600 K": 7e+19, "900 K": 1e+20}, "seebeck_coefficient_at_that_power_factor_microvolt_per_K": {"300 K": -131, "600 K": -135, "900 K": -139}, "gap_of_these_bands_eV": 4.56}, "structure": {"cell": {"a": 5.004, "c": 23.409}, "sites": [["Ba", "3a", 0, 0, 0], ["Mg", "6c", 0, 0, 0.1702], ["As", "6c", 0, 0, 0.4262], ["O", "6c", 0, 0, 0.3553], ["O", "18f", 0.0047, 0.3499, 0.2171]], "relaxed_in": "r²SCAN", "starting_structure": "a calculated one, made by putting other elements into a structure from the Materials Project or the Crystallography Open Database and relaxing it with the learned potential PET-OMat"}, "ground_state": {"method": "r²SCAN", "program": "dft", "energy_above_hull_meV_per_atom": 0, "magnetic_order": "none"}, "notes_on_the_results": {"notes": ["The bands have a gap of 4.56 eV, against a gap of 4.58 eV without spin–orbit coupling.", "Within 0.3 eV of their bottom, the conduction bands have minima at Γ (one valley).", "A null Seebeck coefficient at one doping is where the Fermi level would lie over 0.5 eV beyond the gap, which wasn't calculated."]}, "run_times": {"this_property": ["r²SCAN+SOC single point with band energies, 3 runs (13 atoms, 64 k-points): from 10 s (bands at 28 k-points) to 14 s (bands at 52 k-points) on 16 vCPUs (AMD EPYC), summing to 36 s.", "BoltzTraP2, band interpolation and Boltzmann transport (13 atoms, 9 bands, 102 irreducible k-points): 6 s on 4 vCPUs (Intel Xeon).", "BoltzTraP2, band interpolation and search for valleys (13 atoms, 9 bands, 102 irreducible k-points): 2 s on 4 vCPUs (Intel Xeon).", "Together these used 10 vCPU-minutes."]}}